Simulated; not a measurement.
{"formula": "Mg2(SeO3)F2", "space_group": "Pnma", "property": "point defect", "of": {"defect": "S on F's site"}, "method": {"name": "r²SCAN supercell at one k-point, searched from several starting structures in PBEsol, relaxed in VASP, given its energies by single points in our DFT code, corrected for its size, and set against HSE06's band edges", "program": "VASP 6.6.1 for the supercells' structures, with our DFT code for their energies, our DFT code for the band edges and the permittivity, and pydefect 0.10.1 for the correction", "known_error": "Twenty-four acceptors' levels were 0.26 eV from measured ones on average, and mostly too deep, and localised holes were up to 0.8 eV too deep; formation energies were 0.5 eV off for Schottky and Frenkel pairs, nearly all in halides, and a like calculation of neutral oxygen vacancies was 0.8 eV off. All those tests but the oxygen vacancies' had VASP's energies for the supercells, and not our DFT code's. The cells weren't relaxed again in our DFT code, which would usually change the energies only slightly. A capture's relaxation and emission peak are more sensitive to that."}, "notes": ["Charges from +3 to −1 were calculated, in a supercell of 128 atoms whose images lie 12.4 Å apart. There, at one mean-value k-point, away from Γ, VASP relaxed 16 defect structures with PBEsol, and then, with r²SCAN, the best at each charge that the defect held. A relaxation stops, often at its first step in the second functional, once it is predicted to gain under 4 meV more in the first or 8 meV in the second, and that gain is counted. One that runs out of steps may have up to 50 meV left. The size correction (after Kumagai and Oba) uses a static permittivity of 5.6 to 7.3 by axis.", "F₂ and O₂ are taken as no richer than at 1000 K and 1 bar, and all else is at 0 K.", "The remaining notes are on the crystal's structure and ground state.", "The gap in r²SCAN is typically 20 to 30% too narrow, by our tests."], "caution": "Some of these results are doubtful; see the notes after them.", "structure": {"cell": {"a": 7.156, "b": 10.107, "c": 5.193}, "sites": [["Mg", "8d", 0.0938, 0.0629, 0.2469], ["Se", "4c", 0.3193, 0.25, 0.8477], ["O", "4c", 0.163, 0.25, 0.1027], ["O", "8d", 0.0407, 0.621, 0.4273], ["F", "8d", 0.159, 0.5417, 0.9251]], "relaxed_in": "r²SCAN", "starting_structure": "a guess, made by putting other elements into another crystal's structure, and relaxing or resizing it with learned potentials"}, "values": {"host_band_gap_eV": 6.81, "stable_charges": [3, 2, 1, 0, -1], "transition_levels": [{"charges": "+3/+2", "above_valence_band_eV": null, "below_conduction_band_eV": null}, {"charges": "+2/+1", "above_valence_band_eV": 1.37, "below_conduction_band_eV": 5.44}, {"charges": "+1/0", "above_valence_band_eV": null, "below_conduction_band_eV": null}, {"charges": "0/-1", "above_valence_band_eV": 3.76, "below_conduction_band_eV": 3.05, "kind": "hole localised at the defect"}], "formation_energy_with_fermi_level_at_valence_band_top_eV": {"+3": null, "+2": 1.89, "+1": 3.26, "0": 4.9, "-1": 8.65}, "formation_energy_with_fermi_level_in_mid_gap_eV": 4.9, "growth_for_these_energies": {"favours_the_defect": "most", "chemical_potentials_from_elements_at_0_K_eV": {"S": -1.97, "F": -3.58}, "in_equilibrium_with": ["elemental Se", "solid MgF₂ from the Materials Project", "solid MgO from the Materials Project", "solid MgSO₄ from the Materials Project"]}, "unpaired_electrons": {"+3": null, "+2": 1, "+1": 0, "0": 1, "-1": 0}, "capture_of_a_carrier": {"charge_before": 0, "captures": "electron", "zero_phonon_line_eV": 3.05, "relaxation_energy_eV": 0.9, "mean_phonon_energy_meV": 69, "huang_rhys_factor": 13.0, "classical_barrier_to_nonradiative_capture_eV": 1.3, "emission_peak_if_radiative_eV": 2.16, "emission_width_at_300_K_eV": 0.63}}, "ground_state": {"method": "r²SCAN", "program": "our DFT code", "energy_above_hull_meV_per_atom": 0, "magnetic_order": "none"}, "notes_on_the_results": {"notes": ["Aligned by the mean electrostatic potential, HSE06's valence-band top lies 0.65 eV below r²SCAN's, and its conduction-band bottom 0.42 eV above r²SCAN's, whose gap is 5.74 eV with the supercell's settings. Unless it is said below, a deep level stays put while those edges move, so its depth changes by that edge's shift.", "The formation energies and levels are from single points in our DFT code with r²SCAN, at the same k-point, on the structures that VASP relaxed: the perfect cell's and the defect's at charges of +3, +2, +1, 0 and −1, and also as the trapped hole distorts it. The elements' energies are our DFT code's too, as the chemical potentials are. The structures, the spins, the orbitals that decide which states count and the relaxation that follows a capture are VASP's. So are r²SCAN's own gap and band edges above, and the energy by which the perfect crystal traps a carrier, which therefore compares only roughly with the energies here.", "The level (+1/0) isn't settled, since if the localised hole comes out too deep, it comes out too near the valence band. The crossing (+1/−1) doesn't depend on that, and lies 2.70 eV above the valence-band top. At the level (0/−1) the hole is localised on a single S (one with 3 Mg and 1 Se neighbours). Its energy is taken from the orbital that it empties, in the distorted cell with that orbital filled, since r²SCAN would spread it out, and moves with the valence-band top from r²SCAN to HSE06.", "At a charge of −1, it has 3 Mg at 2.26 to 2.33 Å and 1 Se at 2.71 Å, where F had 3 Mg at 2.02 Å, and lies 0.5 Å off the site. At a charge of +1, it has 1 O at 1.72 Å, where F had 3 Mg at 2.02 Å (of which 3 Mg are now 2.36 to 3.32 Å away), and lies 1.4 Å off the site. At a charge of +2, with one unpaired electron and 53% of the atoms' spin on one S, it has 1 O at 1.61 Å, where F had 3 Mg at 2.02 Å (of which 3 Mg are now 2.48 to 3.61 Å away), and lies 1.7 Å off the site, and one Se atom has moved 0.9 Å away from the defect's site. At a charge of +3, it has 1 O at 1.55 Å, where F had 3 Mg at 2.02 Å (of which 3 Mg are now 2.62 to 3.73 Å away), and lies 1.8 Å off the site, and one Se atom has moved 0.9 Å away from the defect's site. At a charge of 0 the defect has the localised hole. 61% of its orbital is on one S, with 13% on one Se and 14% in all on two O nearby. The S's 3 bonds to Mg, of 2.26 to 2.33 Å, lengthen by 0.06 Å, and its bond to Se, of 2.71 Å, hardly changes.", "At a charge of 0 the defect can capture an electron from the conduction-band bottom, which frees 3.05 eV. The atoms then move, by 2.0 amu^½ Å in mass-weighted distance, and give 0.90 eV to phonons, so the emission peaks at 2.16 eV. Of that relaxation, 0.37 eV is the correction for the cell's size, mostly for the ions' polarisation beyond it. The motion and its forces are only those within the cell. By the forces that set off that motion, the phonons' mean energy is 69 meV, and so the Huang–Rhys factor is 13. That makes the band 0.58 eV wide at half its height in the cold, and 0.63 eV at 300 K. The two states' parabolas cross 1.3 eV up, which is the classical barrier to capture without light. Any error in HSE06's gap passes into these energies. Stiff modes rule the phonons' mean energy, so the Huang–Rhys factor is a lower bound. The electron is taken from its band's edge, though by this method it first traps itself in this crystal, by 1.47 eV, which would lower the zero-phonon line by as much. In our tests in GaN, this method's emission peaks were 0.15 to 0.9 eV too low.", "By this method a hole also traps itself in the perfect crystal, by 0.90 eV, so no more than the rest of its depth binds it to the defect.", "These numbers aren't settled, and are only for information. Counted from the valence-band top, the runs put the level (+1/0) at 1.64 eV.", "The size correction reaches 2.2 eV, so the energy at a charge of +3 is less sure. The charge 0 may not be stable, since its hole moves with a band edge that may lie far beyond HSE06's. By this method, the last hole at a charge of +3 is bound hardly more deeply, if at all, than one that traps itself in the perfect crystal, which gains 0.90 eV with its self-interaction avoided. So it may belong or pass to the host, and that charge may not be stable. Only the nearest neighbours are listed, so longer bonds may be left out. HSE06 often makes so wide a gap too narrow, by a few tenths of an eV or, in the widest, by over 2 eV, so levels may lie further from one edge or both than is given, and one just inside the true gap may be missed. The edges' error also passes into the formation energies of charged states, and of those with a shallow or localised carrier.", "At one or more charges, the potentials at the distant atoms, on which the correction for the supercell's size is aligned, disagree among themselves. So that correction is unusually uncertain there, and the values that it's likeliest to spoil aren't given.", "With two or more holes, this defect may have a lower structure than the search found, since the atoms around it can then bond or move in more ways than were tried. So the values that this is likeliest to change aren't given, and the others are for the structures that were found."]}, "run_times": {"this_property": ["Our DFT code, r²SCAN single point (32 atoms, 36 k-points): 8 s on 4 vCPUs (AMD EPYC).", "Our DFT code, HSE06 single point with band energies (32 atoms, 18 k-points, bands at 4 k-points): 2.4 min on 16 vCPUs (Intel Xeon).", "Our DFT code, r²SCAN single point with band energies (32 atoms, 64 k-points, bands at 4 k-points): 14 s on 16 vCPUs (Intel Xeon).", "Our DFT code, r²SCAN DFPT Γ-point phonons, permittivity and Born charges with their ground state (32 atoms, 36 k-points, further k-points of its own for the field's response): 78 s on 16 vCPUs (AMD EPYC).", "pydefect, finite-size charge corrections, 25 runs: 2 to 6 s each on 4 vCPUs (AMD EPYC), summing to 86 s.", "Our DFT code, r²SCAN single point, 7 runs (128 atoms, 1 k-point): from 97 s (charged cell) to 6.4 min (spin-polarised, charged cell) on 4 vCPUs (Intel Xeon), summing to 27 min.", "Our DFT code, r²SCAN single point with band energies (32 atoms, 64 k-points, bands at 14 k-points): 27 s on 4 vCPUs (Intel Xeon).", "Its runs, timed or not, include those on the perfect crystal, and any on an element, but not those behind its hull of competing phases."]}}